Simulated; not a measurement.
{"formula": "BaNdZn3GaO7", "space_group": "P6_3mc", "property": "band gap", "method": {"name": "HSE06, without phonons or spin–orbit coupling", "program": "our DFT code", "known_error": "In our tests on six semiconductors with 4f electrons in the core, HSE06's gap was narrower than the measured one, mostly an edge of absorption, by 0.35 eV on average and by up to 0.6."}, "notes": ["Real 4f levels can lie within the gap, and absorb light below it.", "The remaining notes are on the crystal's structure and ground state.", "Nd is calculated as trivalent, with its 4f electrons held in the core, so their moment and levels are left out. Its PAW file is pslibrary's, regenerated with an added f projector that was set by agreement with VASP."], "values": {"band_gap_eV": 3.92, "gap_type": "direct", "valence_top_at": "Γ", "conduction_bottom_at": "Γ", "least_direct_gap_eV": 3.92}, "structure": {"cell": {"a": 6.419, "c": 10.514}, "sites": [["Ba", "2b", "1/3", "2/3", 0], ["Nd", "2b", "1/3", "2/3", 0.3438], ["Zn", "6c", 0.1692, 0.8308, 0.6562], ["Ga", "2a", 0, 0, 0.4068], ["O", "2a", 0, 0, 0.2282], ["O", "6c", 0.1549, 0.8451, 0.4673], ["O", "6c", 0.4945, 0.5055, 0.199]], "relaxed_in": "r²SCAN", "starting_structure": "a calculated one from the Open Quantum Materials Database"}, "ground_state": {"method": "r²SCAN", "program": "our DFT code", "energy_above_hull_meV_per_atom": 5, "band_gap_eV": 2.77, "magnetic_order_without_4f_moments": "none"}, "run_times": {"this_property": ["Our DFT code, HSE06 single point with band energies (26 atoms, 48 k-points, bands at 4 k-points): 5.2 min on 16 vCPUs (AMD EPYC)."]}}